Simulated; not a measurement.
{"formula": "FeCo3B4", "space_group": "Pm", "property": "electric field gradients and quadrupole couplings", "method": {"name": "r²SCAN", "program": "dft", "known_error": "In our tests on 74 crystals, none a known magnet or with a U, 83 quadrupole couplings lay typically 10% from the measured ones, but small ones can be far off, and in four salts with nearly degenerate d orbitals Fe's Mössbauer splittings were mostly 1.6 to 3 times too large."}, "notes": ["The gradients are for atoms at rest. Vzz is the tensor's principal value of largest size. A coupling is the size of eQVzz/h, for the isotope's tabulated quadrupole moment Q (Stone, IAEA, INDC(NDS)-0833, 2021). A site's number counts its element's sites in the structure's order.", "The gradients are those of the magnetic state, whose order, uneven filling of the orbitals or slight distortion can give a site a gradient or an asymmetry that the structure's symmetry forbids. Where it makes a site's atoms differ, the largest is given. An NQR line leaves out the hyperfine field of that order, which would split it.", "The remaining notes are on the crystal's structure and ground state.", "r²SCAN puts the magnetic metals Cr, Fe and Co too low in energy beside many of their compounds, so one that has been made can seem unstable, most of all where that element is among its competing phases.", "r²SCAN can give a metal moments that are too large, or that the real one lacks, and can choose the wrong order."], "caution": "Some of these results are doubtful; see the notes after them.", "values": {"sites": {"Fe": {"Vzz_1e21_V_per_m2": -4.0, "asymmetry": 0.31}, "Co1": {"Vzz_1e21_V_per_m2": -2.09, "asymmetry": 0.27, "isotope": "59Co", "quadrupole_coupling_size_MHz": 21.2, "highest_NQR_line_MHz": 4.51}, "Co2": {"Vzz_1e21_V_per_m2": 1.91, "asymmetry": 0.93, "isotope": "59Co", "quadrupole_coupling_size_MHz": 19.4, "highest_NQR_line_MHz": 3.78}, "Co3": {"Vzz_1e21_V_per_m2": -2.08, "asymmetry": 0.67, "isotope": "59Co", "quadrupole_coupling_size_MHz": 21.1, "highest_NQR_line_MHz": 4.31}, "B1": {"Vzz_1e21_V_per_m2": -0.23, "asymmetry": 0.99, "isotope": "11B", "quadrupole_coupling_size_MHz": 0.224, "highest_NQR_line_MHz": 0.129}, "B2": {"Vzz_1e21_V_per_m2": 0.17, "asymmetry": 0.47, "Vzz_axis": "at 74° to its shortest bond (to B)", "isotope": "11B", "quadrupole_coupling_size_MHz": 0.163, "highest_NQR_line_MHz": 0.085}, "B3": {"Vzz_1e21_V_per_m2": 0.13, "asymmetry": 0.52, "Vzz_axis": "at 64° to its shortest bond (to B)", "isotope": "11B", "quadrupole_coupling_size_MHz": 0.123, "highest_NQR_line_MHz": 0.064}, "B4": {"Vzz_1e21_V_per_m2": 0.15, "asymmetry": 0.26, "Vzz_axis": "at 69° to its shortest bond (to B)", "isotope": "11B", "quadrupole_coupling_size_MHz": 0.144, "highest_NQR_line_MHz": 0.073}}}, "structure": {"cell": {"a": 3.922, "b": 3.012, "c": 5.2, "beta": 90.88}, "sites": [["Fe", "1a", 0, 0, 0], ["Co", "1a", 0.2437, 0, 0.4973], ["Co", "1b", 0.4954, 0.5, 0.1452], ["Co", "1b", 0.7457, 0.5, 0.643], ["B", "1a", 0.4973, 0, 0.8539], ["B", "1a", 0.7426, 0, 0.3585], ["B", "1b", 0.2551, 0.5, 0.7826], ["B", "1b", 0.9916, 0.5, 0.292]], "relaxed_in": "r²SCAN", "starting_structure": "a calculated one from the Open Quantum Materials Database"}, "ground_state": {"method": "r²SCAN", "program": "dft", "energy_above_hull_meV_per_atom": 26, "magnetic_order": "ferrimagnetic", "kind_of_order_is_decided_in_this_method": false}, "notes_on_the_results": {"notes": ["By Löwdin's projections, B1's p orbital along the axis of Vzz holds 0.95 electrons, and the two across it 0.90 each on average; B2's p orbital along the axis of Vzz holds 0.90 electrons, and the two across it 0.91 each on average; B4's p orbital along the axis of Vzz holds 0.91 electrons, and the two across it 0.91 each on average. These counts move charge from anions to cations, so they compare only between sites with like neighbours, and to about 0.03 electron. In our tests an imbalance of under 0.2 electron followed the gradient poorly.", "At Fe, Co1, Co2 and Co3, a coarser mesh of k-points may change the gradient by up to a quarter, or by 0.04 × 10²¹ V/m² where it is small.", "Where the asymmetry is near 1, Vzz's sign and axis say little.", "The remaining notes are on the crystal's structure and ground state.", "The magnetic order is undecided, since the lowest states are too close to rank with confidence."]}, "run_times": {"this_property": ["r²SCAN single point with electric field gradients, 2 runs (8 atoms, spin-polarised): 1.7 min (2,880 k-points) and 3.4 min (6,270 k-points) on 16 vCPUs (AMD EPYC).", "r²SCAN single point (8 atoms, 1,440 k-points, spin-polarised): 70 s on 16 vCPUs (AMD EPYC).", "Together these used 1.7 vCPU-hours."]}}